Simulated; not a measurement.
{"formula": "Fe5Ir", "space_group": "Cmmm", "property": "relaxed structure and formation energy", "method": {"name": "r²SCAN", "program": "dft", "known_error": "On magnetic metals in our tests, it missed measured formation enthalpies by 0.08 eV per atom and volumes by 2% on average. Its competing phases and elements may have used any of our builds. Put on one zero, their energies agreed within 0.13 meV per atom in nine of ten, but about one magnetic run in fifty ended in another state."}, "notes": ["A learned potential took the relaxation's first steps, and DFT finished it. No distortion of lower symmetry was looked for, except any that an order of spins or orbitals brings, so the crystal may be unstable against one.", "The values with spin–orbit coupling rest on a further run, with no atom moved and the spins started along c. All the others leave it out.", "The hull is built from a list of measured and predicted phases of these elements, in the same method. Most of those were relaxed by a learned potential and then loosely by DFT, which in a few left the potential's cell as it was.", "In our tests the cohesive energies of 22 transition metals missed by 0.4 eV per atom on average, and a compound carries its elements' errors in proportion.", "The states at the Fermi level are averaged over about 0.1 eV.", "A label such as Fe1 counts that element's sites, in the structure's order.", "The formation energy is relative to ferromagnetic bcc Fe and fcc Ir.", "r²SCAN puts the magnetic metals Cr, Fe and Co too low in energy beside many of their compounds, so one that has been made can seem unstable, most of all where that element is among its competing phases. In our tests, the formation energies of CoSb, Co₂P, Zr₂Co, HfCo₂, FeGe, FeSi and Cr₃Si lay about 0.1 to 0.2 eV per atom above measured ones, but those of Pt's alloys with Cr or Fe (CrPt₃, FePt, FePt₃ and Fe₃Pt) lay about as far below.", "The magnetic orders were compared without spin–orbit coupling, which is strong on Ir, and can change which is lowest.", "r²SCAN can give a metal moments that are too large, or that the real one lacks, and can choose the wrong order."], "caution": "Some of these results are doubtful; see the notes after them.", "structure": {"cell": {"a": 2.899, "b": 12.364, "c": 4.148}, "sites": [["Fe", "2a", 0, 0, 0], ["Fe", "4i", 0, 0.3316, 0], ["Fe", "4j", 0, 0.1701, 0.5], ["Ir", "2c", 0.5, 0, 0.5]], "relaxed_in": "r²SCAN", "before_relaxation": {"source": "a calculated one from the Alexandria database", "space_group": "Amm2", "cell": {"a": 4.075, "b": 2.558, "c": 13.291}, "sites": [["Fe", "2a", 0, 0, 0], ["Fe", "2a", 0, 0, 0.3245], ["Fe", "2a", 0, 0, 0.6602], ["Fe", "2b", 0.5, 0, 0.2157], ["Fe", "2b", 0.5, 0, 0.5571], ["Ir", "2b", 0.5, 0, 0.8865]]}}, "values": {"formation_energy_eV_per_atom": -0.113, "energy_above_hull_meV_per_atom": 7, "cohesive_energy_eV_per_atom": 5.19, "band_gap_eV": 0.0, "states_at_fermi_level_per_eV_per_atom": 0.55, "unenhanced_sommerfeld_coefficient_mJ_per_K2_per_mol_of_atoms": 1.29, "density_g_per_cm3": 10.53, "volume_Å3_per_atom": 12.39, "magnetic_order": "ferromagnetic", "kind_of_order_is_decided_in_this_method": true, "net_moment_μB_per_formula_unit": 14.7, "formation_energy_with_spin_orbit_eV_per_atom": -0.113, "band_gap_with_spin_orbit_eV": 0.0, "states_at_fermi_level_with_spin_orbit_per_eV_per_atom": 0.58, "dimensions_of_bonding": 3, "is_polar": false, "nearest_neighbours_Å": {"Fe–Fe": 2.45, "Fe–Ir": 2.53}, "neighbours": {"Fe1": "4 Ir at 2.53 Å and 10 Fe (4 at 2.54, 2 at 2.90 and 4 at 2.95 Å)", "Fe2": "12 Fe (8 at 2.49 to 2.54 and 4 at 2.88 to 2.90 Å) and 2 Ir at 2.94 Å", "Fe3": "12 Fe (6 at 2.45 to 2.53 and 6 at 2.88 to 2.95 Å) and 2 Ir at 2.55 Å", "Ir": "12 Fe (4 at 2.53, 4 at 2.55 and 4 at 2.94 Å) and 2 Ir at 2.90 Å"}, "lowest_mixture_of_other_formulas": [{"formula": "Fe13Ir3", "space_group": "P4/mmm", "share_of_atoms": 0.667, "formation_energy_eV_per_atom": -0.133, "structure_is_by_analogy": true}, {"formula": "Fe7Ir", "space_group": "Im-3m", "share_of_atoms": 0.333, "formation_energy_eV_per_atom": -0.096, "structure_is_by_analogy": true}], "energy_above_that_mixture_meV_per_atom": 7}, "notes_on_the_results": {"notes": ["The crystal's relaxation moved far from the starting structure.", "The crystal's relaxation began in space group Amm2 with 6 atoms in the primitive cell, and ended within 0.03 Å of the higher symmetry of space group Cmmm.", "Another structure of this formula, one from Alexandria in space group Cmmm too but with its atoms arranged differently, lies 6 meV per atom below the crystal. That structure has a formation energy of −0.119 eV per atom and 12.4 Å³ per atom, and is listed with 6 atoms in its primitive cell. On its own mesh of k-points, that structure's gap is zero in r²SCAN."]}, "run_times": {"relaxation_and_ground_state": ["The learned potential PET-OMat, first guess at the structure, which DFT may not use (6 atoms): 7 s on 4 vCPUs (AMD EPYC).", "r²SCAN single point, 21 runs: from 11 s (6 atoms, 162 k-points, spin-polarised) to 47 s (6 atoms, 1,296 k-points, spin-polarised) on 4 vCPUs (AMD EPYC), summing to 7.5 min.", "r²SCAN single point, 17 runs (12 atoms, spin-polarised): from 9 s (320 k-points, light settings) to 23 s (378 k-points, light settings) on 16 vCPUs (AMD EPYC), summing to 4.4 min.", "r²SCAN relaxation, 9 runs (spin-polarised): from 16 s (6 atoms, 560 k-points, 4 steps) to 56 s (12 atoms, 270 k-points, 6 steps) on 16 vCPUs (AMD EPYC), summing to 4.5 min.", "r²SCAN single point with band energies (6 atoms, 1,296 k-points, bands at 491 k-points, spin-polarised): 15 s on 16 vCPUs (AMD EPYC).", "r²SCAN single point with density of states (6 atoms, 288 k-points, 2,304-point k-mesh for the density of states, spin-polarised): 13 s on 16 vCPUs (AMD EPYC).", "r²SCAN+SOC single point with density of states (6 atoms, 288 k-points, 2,304-point k-mesh for the density of states): 22 s on 16 vCPUs (AMD EPYC).", "Together these used 3.1 vCPU-hours."]}}